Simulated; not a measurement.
{"formula": "Ta2O5", "space_group": "Pmma", "property": "electronic permittivity and Born charges", "method": {"name": "HSE06 perturbation theory, with the ions held, on the structure from r²SCAN", "program": "dft", "known_error": "In our tests of HSE06 on 19 crystals without moments, the electronic permittivity was typically 2% from the measured one, and at worst 35% too low."}, "notes": ["The indices and the reflectance, at normal incidence, hold well below the gap and above the vibrations, and the polarisability is by Clausius and Mossotti's relation. A single permittivity is a mean over directions, and the single index and the reflectance follow from the mean electronic permittivity. The principal indices are listed lowest first, and the birefringence is their spread.", "Tensors have x along a and y in the plane of a and b, and a Born tensor is that of the atom at its site's listed position, with a row for each direction of the field. An element's sites are numbered in the structure's order.", "The values leave out spin–orbit coupling.", "The remaining notes are on the crystal's structure and ground state.", "The gap in r²SCAN is typically 20 to 30% too narrow, by our tests."], "caution": "Some of these results are doubtful; see the notes after them.", "structure": {"cell": {"a": 7.337, "b": 3.841, "c": 6.178}, "sites": [["Ta", "2a", 0, 0, 0], ["Ta", "2e", 0.25, 0, 0.4677], ["O", "2b", 0, 0.5, 0], ["O", "2e", 0.25, 0, 0.1238], ["O", "2f", 0.25, 0.5, 0.4335], ["O", "4i", 0.0644, 0, 0.6871]], "relaxed_in": "r²SCAN", "starting_structure": "a calculated one from the Materials Project"}, "values": {"electronic_permittivity": 4.92, "refractive_index": 2.22, "principal_refractive_indices": [2.071, 2.161, 2.408], "birefringence": 0.337, "reflectance_below_the_gap": 0.143, "electronic_polarisability_Å3_per_formula_unit": 11.8, "electronic_permittivity_tensor": [[4.29, 0, 0], [0, 5.8, 0], [0, 0, 4.67]], "born_charges_e": [{"site": "Ta1", "mean": 8.14, "tensor": [[6.7, 0, 0.06], [0, 9.76, 0], [0.81, 0, 7.98]]}, {"site": "Ta2", "mean": 7.34, "tensor": [[6.21, 0, 0], [0, 9.15, 0], [0, 0, 6.65]]}, {"site": "O1", "mean": -3.38, "tensor": [[-1.27, 0, 0.04], [0, -7.53, 0], [-0.08, 0, -1.35]]}, {"site": "O2", "mean": -3.1, "tensor": [[-4.5, 0, 0], [0, -1.49, 0], [0, 0, -3.31]]}, {"site": "O3", "mean": -3.24, "tensor": [[-1.14, 0, 0], [0, -7.32, 0], [0, 0, -1.25]]}, {"site": "O4", "mean": -2.88, "tensor": [[-3.0, 0, 1.61], [0, -1.28, 0], [0.99, 0, -4.36]]}]}, "measured": ["Measured on Ta2O5 (phase not stated): electronic permittivity 4.84 (from refractive index squared).", "Measured on Ta2O5 (phase not stated): electronic permittivity 4.84 (refractive index squared).", "Measured on Ta2O5 (phase not stated): refractive index 2.24 (single crystal, at 514.5 nm).", "Measured on Ta2O5 (phase not stated): refractive index 2.28 (at 400 nm)."], "ground_state": {"method": "r²SCAN", "program": "dft", "energy_above_hull_meV_per_atom": 43, "magnetic_order": "none"}, "notes_on_the_results": {"notes": ["The structure's stability wasn't tested in HSE06. In r²SCAN a vibration at Γ is imaginary, at 113i cm⁻¹.", "The remaining notes are on the crystal's structure and ground state.", "The crystal lies 43 meV per atom above another structure of this formula, one built by analogy with a form of Nb₂O₅, in space group C2/c.", "Another structure of this formula, one from the Materials Project in space group C2/m, lies 29 meV per atom below the crystal."]}, "run_times": {"this_property": ["HSE06 single point (14 atoms, 16 k-points): 11 s on 16 vCPUs (AMD EPYC).", "HSE06 DFPT permittivity and Born charges with their ground state (14 atoms, 16 k-points, 128-point k-mesh for the field's response in a reduced basis, 192-point k-mesh for the sum of the electric susceptibility, 12-point k-mesh for the exact exchange in that response): 21 min on 16 vCPUs (AMD EPYC).", "Together these used 5.6 vCPU-hours."]}}